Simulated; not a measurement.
{"pair": "He–Y", "atomic_numbers": [2, 39], "series": ["Short-range repulsion between He and another atom", "Short-range repulsion between Y and another atom"], "about": "The energy of two neutral atoms as they're pushed together, over that of the separate atoms in the same method. It sets how an ion scatters and slows in plasma etching, sputtering and implantation. Each value is that of the lowest electronic state found with the nuclei at rest. A real collision can be too fast to stay in that state, and can eject electrons, and in a solid the neighbours change the last few eV.", "method": "All-electron calculations in PySCF, spin-unrestricted, with scalar relativity (spin-free X2C), Gaussian nuclei, density fitting and no spin–orbit coupling. The basis is Dyall's uncontracted all-electron triple-zeta one, to which we added even-tempered diffuse functions, and d and f functions in its gaps. It has no counterpoise correction. Of the functionals, r²SCAN is the main one, and only ωB97M-V has a term for dispersion.", "search": "At each distance r²SCAN searched the spins and the numbers of filled σ, π, δ and φ orbitals, in the like double-zeta basis, with real orbitals and the symmetry C2v. It moved one electron at a time, tried the neighbouring distances' configurations and orbitals, and tried opposite spins on the two atoms. The other methods ranked up to twelve of its configurations within 2 eV of its lowest, in that basis. Its own lowest few and each of theirs were then run in the triple-zeta basis, where each method gives its lowest. They all start from r²SCAN's orbitals, so they can miss a state that it puts higher or lacks, as where Hartree–Fock would part the two spins further, or slide into another of the same symmetry. No solution's stability was tested, so one may be a saddle point, and too high. For each free atom, up to eight within 2 eV were run in every method. A d-block atom was also run from every high-spin filling of its s and d orbitals, and of their hybrids. Under about 100 eV, Hartree–Fock then made a like search of its own for the pair, and gives the lower of its two results. MP2 and CCSD(T) weren't run on that search's states.", "correlated_methods": "CCSD(T) is unrestricted MP2 in the triple-zeta basis, plus the difference between CCSD(T) and MP2 in the double-zeta one, without its highest empty orbitals. For the pair it's the lowest over the configurations that are lowest in r²SCAN, ωB97M-V or MP2. A run with an amplitude over 0.6 has broken down, and isn't counted, for the pair or for an atom. CCSD(T) also needs the same Hartree–Fock determinant in both bases. So under 100 eV it isn't given where a jump in the difference between their MP2 correlation energies suggests otherwise, as at about 0.2% of points. MP2 and CCSD(T) correlate the outer 31 of the 41 electrons, and are given only at distances where a gap still lies between those and the rest. In MP2 tests of four heavy pairs that freeze shallow shells, that raised the repulsion by up to 4% at 20 to 110 eV, and by up to 16% at a few eV.", "formulas": "ZBL, Kr–C and Molière aren't calculations of this pair. They're the general screened Coulomb formulas that simulators of sputtering and implantation use, with the last two on Firsov's screening length, as in SDTrimSP's manual (Mutzke et al., report IPP 2019-02).", "numerical_checks": "A sample of 89 pairs was searched again, about twice as widely. Atoms with open d shells are the hardest to search, and there is one such atom in 39 of those pairs, and two in 14. Of the sample's 1845 distances, the second search was over 0.05 eV lower at 5 (at worst by 0.08 eV, for Mg–La at 2.2 Å, or 4% of its energy of 2.11 eV), and the first at 4 (at worst by 0.12 eV, for Br–Zr at 2 Å, or 7.1% of its energy of -1.67 eV). At 24 test geometries of 12 pairs, a much finer grid, exact integrals on the same density, and dropping fewer nearly dependent functions each moved r²SCAN's repulsion by at most 0.004 eV, and at most 0.7%.", "lab_check": "This sort of pair hasn't been checked against measurements, which we have only for pairs of noble gases. Pairs of noble gases missed our check against 26 curves of 14 pairs, which were fitted to the scattering of fast beams between 1954 and 1974, and mostly come from one review (Leonas, Sov. Phys. Usp. 15, 266 (1973)). At the middles of those curves, from 0.4 to 78 eV, r²SCAN's closest approach is off by a mean 5.4% (the mark was 5%, the signed mean is +3.7% and the worst 13%), CCSD(T)'s by 5.4% and the ZBL formula's by 9.7%. In its changes between pairs, of a mean 0.61 Å, r²SCAN is off by 21% (the mark was a third), with the right sign in 219 of the 222 over 0.1 Å.", "free_atoms_in_r²SCAN": {"He": {"spin": 0, "highest_filled_level_eV": -16.54}, "Y": {"spin": 1, "highest_filled_level_eV": -3.2}}, "energies_eV": [{"distance_Å": 0.07, "r²SCAN": 9327.1, "LDA": 9326.3, "PBE0": 9326.8, "ωB97M-V": 9328.1, "Hartree–Fock": 9328.8, "MP2": 9327.8, "CCSD(T)": 9328.1, "ZBL": 9599.6, "Kr–C": 9626.5, "Molière": 9164.4}, {"distance_Å": 0.1, "r²SCAN": 5461.7, "LDA": 5460.2, "PBE0": 5461.3, "ωB97M-V": 5462.6, "Hartree–Fock": 5463.4, "MP2": 5462.4, "CCSD(T)": 5462.6, "ZBL": 5625.3, "Kr–C": 5608.6, "Molière": 5356.4}, {"distance_Å": 0.125, "r²SCAN": 3793.1, "LDA": 3791.1, "PBE0": 3792.4, "ωB97M-V": 3793.3, "Hartree–Fock": 3794.6, "MP2": 3793.2, "CCSD(T)": 3793.3, "ZBL": 3924.2, "Kr–C": 3898.7, "Molière": 3730.4}, {"distance_Å": 0.15, "r²SCAN": 2751.1, "LDA": 2749.4, "PBE0": 2750.6, "ωB97M-V": 2751.4, "Hartree–Fock": 2752.6, "MP2": 2751.1, "CCSD(T)": 2751.2, "ZBL": 2872.9, "Kr–C": 2849.3, "Molière": 2730.4}, {"distance_Å": 0.2, "r²SCAN": 1591.5, "LDA": 1590.2, "PBE0": 1591.2, "ωB97M-V": 1591.9, "Hartree–Fock": 1592.9, "MP2": 1591.5, "CCSD(T)": 1591.6, "ZBL": 1690.2, "Kr–C": 1679.7, "Molière": 1617.1}, {"distance_Å": 0.25, "r²SCAN": 1020.1, "LDA": 1018.7, "PBE0": 1020.0, "ωB97M-V": 1020.7, "Hartree–Fock": 1021.8, "MP2": 1020.3, "CCSD(T)": 1020.5, "ZBL": 1077.9, "Kr–C": 1078.8, "Molière": 1049.4}, {"distance_Å": 0.3, "r²SCAN": 705.7, "LDA": 703.6, "PBE0": 705.3, "ωB97M-V": 706.1, "Hartree–Fock": 707.9, "MP2": 705.8, "CCSD(T)": 706.1, "ZBL": 725.1, "Kr–C": 732.4, "Molière": 725.2}, {"distance_Å": 0.35, "r²SCAN": 510.6, "LDA": 508.4, "PBE0": 510.4, "ωB97M-V": 511.2, "Hartree–Fock": 513.6, "MP2": 511.1, "CCSD(T)": 511.4, "ZBL": 507.3, "Kr–C": 517.0, "Molière": 524.4}, {"distance_Å": 0.4, "r²SCAN": 377.1, "LDA": 375.2, "PBE0": 377.0, "ωB97M-V": 377.7, "Hartree–Fock": 380.0, "MP2": 377.8, "CCSD(T)": 378.0, "ZBL": 365.8, "Kr–C": 375.7, "Molière": 392.1}, {"distance_Å": 0.45, "r²SCAN": 281.3, "LDA": 279.7, "PBE0": 281.3, "ωB97M-V": 281.9, "Hartree–Fock": 283.8, "MP2": 281.9, "CCSD(T)": 282.2, "ZBL": 270.4, "Kr–C": 279.3, "Molière": 300.7}, {"distance_Å": 0.5, "r²SCAN": 211.8, "LDA": 210.5, "PBE0": 211.8, "ωB97M-V": 212.3, "Hartree–Fock": 213.9, "MP2": 212.4, "CCSD(T)": 212.6, "ZBL": 203.9, "Kr–C": 211.6, "Molière": 235.1}, {"distance_Å": 0.6, "r²SCAN": 124.5, "LDA": 123.6, "PBE0": 124.5, "ωB97M-V": 125.0, "Hartree–Fock": 126.1, "MP2": 125.1, "CCSD(T)": 125.2, "ZBL": 121.8, "Kr–C": 127.0, "Molière": 149.9}, {"distance_Å": 0.7, "r²SCAN": 77.35, "LDA": 76.48, "PBE0": 77.31, "ωB97M-V": 77.55, "Hartree–Fock": 78.68, "MP2": 77.77, "CCSD(T)": 77.6, "ZBL": 76.57, "Kr–C": 79.86, "Molière": 99.24}, {"distance_Å": 0.8, "r²SCAN": 50.48, "LDA": 49.42, "PBE0": 50.35, "ωB97M-V": 50.49, "Hartree–Fock": 51.68, "MP2": 50.68, "CCSD(T)": 50.59, "ZBL": 49.98, "Kr–C": 52.12, "Molière": 67.41}, {"distance_Å": 0.9, "r²SCAN": 34.06, "LDA": 32.9, "PBE0": 33.81, "ωB97M-V": 33.99, "Hartree–Fock": 35.15, "MP2": 34.15, "CCSD(T)": 34.13, "ZBL": 33.6, "Kr–C": 35.02, "Molière": 46.62}, {"distance_Å": 1.0, "r²SCAN": 23.29, "LDA": 22.16, "PBE0": 23.03, "ωB97M-V": 23.23, "Hartree–Fock": 24.31, "MP2": 23.36, "CCSD(T)": 23.37, "ZBL": 23.12, "Kr–C": 24.09, "Molière": 32.68}, {"distance_Å": 1.1, "r²SCAN": 15.94, "LDA": 14.9, "PBE0": 15.69, "ωB97M-V": 15.9, "Hartree–Fock": 16.85, "MP2": 16.0, "CCSD(T)": 16.03, "ZBL": 16.21, "Kr–C": 16.89, "Molière": 23.16}, {"distance_Å": 1.2, "r²SCAN": 10.84, "LDA": 9.917, "PBE0": 10.63, "ωB97M-V": 10.82, "Hartree–Fock": 11.62, "MP2": 10.91, "CCSD(T)": 10.93, "ZBL": 11.56, "Kr–C": 12.02, "Molière": 16.55}, {"distance_Å": 1.3, "r²SCAN": 7.319, "LDA": 6.515, "PBE0": 7.145, "ωB97M-V": 7.309, "Hartree–Fock": 7.971, "MP2": 7.39, "CCSD(T)": 7.394, "ZBL": 8.355, "Kr–C": 8.664, "Molière": 11.91}, {"distance_Å": 1.4, "r²SCAN": 4.912, "LDA": 4.221, "PBE0": 4.775, "ωB97M-V": 4.914, "Hartree–Fock": 5.453, "MP2": 4.988, "CCSD(T)": 4.979, "ZBL": 6.117, "Kr–C": 6.308, "Molière": 8.622}, {"distance_Å": 1.5, "r²SCAN": 3.292, "LDA": 2.703, "PBE0": 3.187, "ωB97M-V": 3.303, "Hartree–Fock": 3.744, "MP2": 3.371, "CCSD(T)": 3.354, "ZBL": 4.53, "Kr–C": 4.63, "Molière": 6.275}, {"distance_Å": 1.6, "r²SCAN": 2.217, "LDA": 1.718, "PBE0": 2.14, "ωB97M-V": 2.236, "Hartree–Fock": 2.599, "MP2": 2.294, "CCSD(T)": 2.277, "ZBL": 3.39, "Kr–C": 3.423, "Molière": 4.587}, {"distance_Å": 1.8, "r²SCAN": 1.057, "LDA": 0.706, "PBE0": 1.024, "ωB97M-V": 1.088, "Hartree–Fock": 1.343, "MP2": 1.163, "CCSD(T)": 1.13, "ZBL": 1.955, "Kr–C": 1.901, "Molière": 2.479}, {"distance_Å": 2.0, "r²SCAN": 0.574, "LDA": 0.334, "PBE0": 0.569, "ωB97M-V": 0.614, "Hartree–Fock": 0.799, "MP2": 0.709, "CCSD(T)": 0.655, "ZBL": 1.167, "Kr–C": 1.073, "Molière": 1.356}, {"distance_Å": 2.2, "r²SCAN": 0.367, "LDA": 0.201, "PBE0": 0.374, "ωB97M-V": 0.409, "Hartree–Fock": 0.55, "MP2": 0.502, "CCSD(T)": 0.447, "ZBL": 0.718, "Kr–C": 0.613, "Molière": 0.75}, {"distance_Å": 2.4, "r²SCAN": 0.263, "LDA": 0.141, "PBE0": 0.271, "ωB97M-V": 0.299, "Hartree–Fock": 0.412, "MP2": 0.381, "CCSD(T)": 0.333, "ZBL": 0.453, "Kr–C": 0.354, "Molière": 0.418}, {"distance_Å": 2.6, "r²SCAN": 0.196, "LDA": 0.1, "PBE0": 0.199, "ωB97M-V": 0.222, "Hartree–Fock": 0.316, "MP2": 0.292, "CCSD(T)": 0.253, "ZBL": 0.293, "Kr–C": 0.206, "Molière": 0.234}, {"distance_Å": 2.8, "r²SCAN": 0.147, "LDA": 0.066, "PBE0": 0.144, "ωB97M-V": 0.16, "Hartree–Fock": 0.241, "MP2": 0.219, "CCSD(T)": 0.188, "ZBL": 0.192, "Kr–C": 0.12, "Molière": 0.132}, {"distance_Å": 3.0, "r²SCAN": 0.108, "LDA": 0.039, "PBE0": 0.1, "ωB97M-V": 0.11, "Hartree–Fock": 0.179, "MP2": 0.162, "CCSD(T)": 0.136, "ZBL": 0.128, "Kr–C": 0.071, "Molière": 0.075}, {"distance_Å": 3.25, "r²SCAN": 0.071, "LDA": 0.015, "PBE0": 0.059, "ωB97M-V": 0.065, "Hartree–Fock": 0.12, "MP2": 0.11, "CCSD(T)": 0.088, "ZBL": 0.079, "Kr–C": 0.037, "Molière": 0.037}, {"distance_Å": 3.5, "r²SCAN": 0.046, "LDA": 0.001, "PBE0": 0.033, "ωB97M-V": 0.035, "Hartree–Fock": 0.078, "MP2": 0.075, "CCSD(T)": 0.055, "ZBL": 0.049, "Kr–C": 0.019, "Molière": 0.019}], "closest_approach": {"about": "The turning point of a head-on collision with that energy in the centre-of-mass frame, by interpolating each method's energies.", "values": [{"energy_eV": 1, "distance_Å": {"r²SCAN": 1.817, "LDA": 1.719, "PBE0": 1.807, "ωB97M-V": 1.827, "Hartree–Fock": 1.906, "MP2": 1.855, "CCSD(T)": 1.84, "ZBL": 2.062, "Kr–C": 2.025, "Molière": 2.102}, "formulas'_errors_in_%_of_r²SCAN's_distance": {"ZBL": 13.5, "Kr–C": 11.5, "Molière": 15.7}, "of_the_methods_but_Hartree–Fock": {"spread_in_%_of_r²SCAN's_distance": 7.5, "against_ZBL": "all stop the atoms closer together"}}, {"energy_eV": 3, "distance_Å": {"r²SCAN": 1.523, "LDA": 1.477, "PBE0": 1.515, "ωB97M-V": 1.524, "Hartree–Fock": 1.56, "MP2": 1.53, "CCSD(T)": 1.528, "ZBL": 1.643, "Kr–C": 1.644, "Molière": 1.737}, "formulas'_errors_in_%_of_r²SCAN's_distance": {"ZBL": 7.9, "Kr–C": 7.9, "Molière": 14.1}, "of_the_methods_but_Hartree–Fock": {"spread_in_%_of_r²SCAN's_distance": 3.5, "against_ZBL": "all stop the atoms closer together"}}, {"energy_eV": 10, "distance_Å": {"r²SCAN": 1.221, "LDA": 1.198, "PBE0": 1.216, "ωB97M-V": 1.22, "Hartree–Fock": 1.24, "MP2": 1.222, "CCSD(T)": 1.223, "ZBL": 1.244, "Kr–C": 1.256, "Molière": 1.354}, "formulas'_errors_in_%_of_r²SCAN's_distance": {"ZBL": 1.9, "Kr–C": 2.9, "Molière": 10.9}, "of_the_methods_but_Hartree–Fock": {"spread_in_%_of_r²SCAN's_distance": 2.0, "against_ZBL": "all stop the atoms closer together"}}, {"energy_eV": 30, "distance_Å": {"r²SCAN": 0.933, "LDA": 0.923, "PBE0": 0.931, "ωB97M-V": 0.933, "Hartree–Fock": 0.943, "MP2": 0.934, "CCSD(T)": 0.934, "ZBL": 0.93, "Kr–C": 0.941, "Molière": 1.025}, "formulas'_errors_in_%_of_r²SCAN's_distance": {"ZBL": -0.4, "Kr–C": 0.8, "Molière": 9.8}, "of_the_methods_but_Hartree–Fock": {"spread_in_%_of_r²SCAN's_distance": 1.1, "against_ZBL": "they disagree on the sign"}}, {"energy_eV": 100, "distance_Å": {"r²SCAN": 0.645, "LDA": 0.643, "PBE0": 0.645, "ωB97M-V": 0.645, "Hartree–Fock": 0.648, "MP2": 0.646, "CCSD(T)": 0.646, "ZBL": 0.641, "Kr–C": 0.65, "Molière": 0.698}, "formulas'_errors_in_%_of_r²SCAN's_distance": {"ZBL": -0.5, "Kr–C": 0.9, "Molière": 8.3}, "of_the_methods_but_Hartree–Fock": {"spread_in_%_of_r²SCAN's_distance": 0.4, "against_ZBL": "all stop the atoms farther apart"}}, {"energy_eV": 300, "distance_Å": {"r²SCAN": 0.4389, "LDA": 0.4379, "PBE0": 0.4388, "ωB97M-V": 0.4392, "Hartree–Fock": 0.4403, "MP2": 0.4392, "CCSD(T)": 0.4394, "ZBL": 0.4324, "Kr–C": 0.4377, "Molière": 0.4505}, "formulas'_errors_in_%_of_r²SCAN's_distance": {"ZBL": -1.5, "Kr–C": -0.3, "Molière": 2.6}, "of_the_methods_but_Hartree–Fock": {"spread_in_%_of_r²SCAN's_distance": 0.3, "against_ZBL": "all stop the atoms farther apart"}}, {"energy_eV": 1000, "distance_Å": {"r²SCAN": 0.2525, "LDA": 0.2523, "PBE0": 0.2525, "ωB97M-V": 0.2526, "Hartree–Fock": 0.2527, "MP2": 0.2525, "CCSD(T)": 0.2525, "ZBL": 0.259, "Kr–C": 0.2593, "Molière": 0.2561}, "formulas'_errors_in_%_of_r²SCAN's_distance": {"ZBL": 2.6, "Kr–C": 2.7, "Molière": 1.4}, "of_the_methods_but_Hartree–Fock": {"spread_in_%_of_r²SCAN's_distance": 0.1, "against_ZBL": "all stop the atoms closer together"}}, {"energy_eV": 3000, "distance_Å": {"r²SCAN": 0.143, "LDA": 0.1429, "PBE0": 0.143, "ωB97M-V": 0.143, "Hartree–Fock": 0.143, "MP2": 0.143, "CCSD(T)": 0.143, "ZBL": 0.1463, "Kr–C": 0.1457, "Molière": 0.1421}, "formulas'_errors_in_%_of_r²SCAN's_distance": {"ZBL": 2.3, "Kr–C": 1.9, "Molière": -0.6}, "of_the_methods_but_Hartree–Fock": {"spread_in_%_of_r²SCAN's_distance": 0.0, "against_ZBL": "all stop the atoms closer together"}}]}, "momentum_transfer_cross_section": {"about": "The classical scattering integral of 1 − cos θ over the impact area, at that energy in the centre-of-mass frame, by our own quadrature. A calculated curve counts only where it's positive, so the pair's attraction is left out. The nuclear stopping is the energy that the moving atom loses to one at rest, integrated over the impact area, and so is that area times half its loss in a head-on collision. It's for the elements' mean masses, and leaves out electronic stopping.", "values": [{"energy_eV": 100, "area_Å²": {"r²SCAN": 1.68, "LDA": 1.66, "PBE0": 1.68, "ωB97M-V": 1.68, "Hartree–Fock": 1.7, "MP2": 1.68, "CCSD(T)": 1.68, "ZBL": 1.66, "Kr–C": 1.7, "Molière": 2.0}, "formulas'_errors_in_%_of_r²SCAN's_area": {"ZBL": -1.2, "Kr–C": 1.5, "Molière": 19.4}, "nuclear_stopping": {"He on Y": {"energy_in_the_laboratory_eV": 105, "eV_Å²": {"r²SCAN": 14.5, "ZBL": 14.3}}, "Y on He": {"energy_in_the_laboratory_eV": 2321, "eV_Å²": {"r²SCAN": 321.0, "ZBL": 317.0}}}}, {"energy_eV": 300, "area_Å²": {"r²SCAN": 0.813, "LDA": 0.81, "PBE0": 0.813, "ωB97M-V": 0.815, "Hartree–Fock": 0.819, "MP2": 0.815, "CCSD(T)": 0.815, "ZBL": 0.793, "Kr–C": 0.815, "Molière": 0.905}, "formulas'_errors_in_%_of_r²SCAN's_area": {"ZBL": -2.5, "Kr–C": 0.3, "Molière": 11.3}, "nuclear_stopping": {"He on Y": {"energy_in_the_laboratory_eV": 314, "eV_Å²": {"r²SCAN": 21.0, "ZBL": 20.5}}, "Y on He": {"energy_in_the_laboratory_eV": 6964, "eV_Å²": {"r²SCAN": 467.0, "ZBL": 455.0}}}}, {"energy_eV": 1000, "area_Å²": {"r²SCAN": 0.307, "LDA": 0.306, "PBE0": 0.307, "ωB97M-V": 0.307, "Hartree–Fock": 0.308, "MP2": 0.307, "CCSD(T)": 0.307, "ZBL": 0.309, "Kr–C": 0.313, "Molière": 0.317}, "formulas'_errors_in_%_of_r²SCAN's_area": {"ZBL": 0.7, "Kr–C": 2.1, "Molière": 3.5}, "nuclear_stopping": {"He on Y": {"energy_in_the_laboratory_eV": 1045, "eV_Å²": {"r²SCAN": 26.4, "ZBL": 26.6}}, "Y on He": {"energy_in_the_laboratory_eV": 23212, "eV_Å²": {"r²SCAN": 587.0, "ZBL": 591.0}}}}, {"energy_eV": 3000, "area_Å²": {"r²SCAN": 0.105, "LDA": 0.105, "PBE0": 0.105, "ωB97M-V": 0.105, "Hartree–Fock": 0.105, "MP2": 0.105, "CCSD(T)": 0.105, "ZBL": 0.11, "Kr–C": 0.11, "Molière": 0.106}, "formulas'_errors_in_%_of_r²SCAN's_area": {"ZBL": 5.0, "Kr–C": 4.6, "Molière": 1.2}, "nuclear_stopping": {"He on Y": {"energy_in_the_laboratory_eV": 3135, "eV_Å²": {"r²SCAN": 27.2, "ZBL": 28.5}}, "Y on He": {"energy_in_the_laboratory_eV": 69636, "eV_Å²": {"r²SCAN": 604.0, "ZBL": 634.0}}}}]}, "electronic_states": {"about": "In r²SCAN. The screening is the energy as a share of the bare nuclei's repulsion. The spin is the excess of electrons with one spin over those with the other, or 2S. Where S² is well over S(S + 1), the determinant mixes several spin states, and its spin needn't be the true ground state's. Other methods' spins are given where their lowest configuration's differs. A dipole is positive if the second atom's end is. The next configuration's energy is over the lowest's, and is given only where one that was run lies within 1 eV. It has to differ in its numbers of σ, π, δ or φ electrons, or of doubly filled orbitals.", "values": [{"distance_Å": 0.07, "screening": 0.581, "electrons": "18 σ, 18 π, 5 δ", "spin": 5, "S²": 8.75, "highest_filled_level_eV": -4.21, "dipole_D": 0.31, "next_configuration_eV": 0.64, "starts_tried": 21}, {"distance_Å": 0.1, "screening": 0.486, "electrons": "18 σ, 18 π, 5 δ", "spin": 5, "S²": 8.75, "highest_filled_level_eV": -4.03, "dipole_D": 0.03, "spin_in_other_methods": {"LDA": 3, "ωB97M-V": 3, "CCSD(T)": 3}, "next_configuration_eV": 0.62, "starts_tried": 16}, {"distance_Å": 0.125, "screening": 0.422, "electrons": "18 σ, 18 π, 5 δ", "spin": 5, "S²": 8.75, "highest_filled_level_eV": -3.94, "dipole_D": -0.11, "spin_in_other_methods": {"LDA": 3, "PBE0": 3, "ωB97M-V": 3, "MP2": 3, "CCSD(T)": 3}, "next_configuration_eV": 0.06, "starts_tried": 22}, {"distance_Å": 0.15, "screening": 0.367, "electrons": "19 σ, 18 π, 4 δ", "spin": 3, "S²": 3.76, "highest_filled_level_eV": -4.06, "dipole_D": 0.01, "spin_in_other_methods": {"Hartree–Fock": 5}, "next_configuration_eV": 0.11, "starts_tried": 22}, {"distance_Å": 0.2, "screening": 0.283, "electrons": "18 σ, 18 π, 5 δ", "spin": 5, "S²": 8.75, "highest_filled_level_eV": -3.91, "dipole_D": -0.19, "spin_in_other_methods": {"LDA": 3, "PBE0": 3, "ωB97M-V": 3, "MP2": 3, "CCSD(T)": 3}, "next_configuration_eV": 0.1, "starts_tried": 22}, {"distance_Å": 0.25, "screening": 0.227, "electrons": "18 σ, 18 π, 5 δ", "spin": 5, "S²": 8.75, "highest_filled_level_eV": -3.9, "dipole_D": -0.14, "spin_in_other_methods": {"LDA": 3, "PBE0": 3, "ωB97M-V": 3, "MP2": 3, "CCSD(T)": 3}, "next_configuration_eV": 0.25, "starts_tried": 22}, {"distance_Å": 0.3, "screening": 0.188, "electrons": "19 σ, 18 π, 4 δ", "spin": 3, "S²": 3.77, "highest_filled_level_eV": -4.17, "dipole_D": 0.28, "spin_in_other_methods": {"Hartree–Fock": 5}, "next_configuration_eV": 0.1, "starts_tried": 22}, {"distance_Å": 0.35, "screening": 0.159, "electrons": "19 σ, 18 π, 4 δ", "spin": 3, "S²": 3.77, "highest_filled_level_eV": -3.98, "dipole_D": 0.16, "next_configuration_eV": 0.71, "starts_tried": 18}, {"distance_Å": 0.4, "screening": 0.134, "electrons": "19 σ, 18 π, 4 δ", "spin": 3, "S²": 3.77, "highest_filled_level_eV": -3.84, "dipole_D": 0.04, "next_configuration_eV": 0.89, "starts_tried": 17}, {"distance_Å": 0.45, "screening": 0.113, "electrons": "19 σ, 18 π, 4 δ", "spin": 3, "S²": 3.77, "highest_filled_level_eV": -3.64, "dipole_D": 0.09, "next_configuration_eV": 0.92, "starts_tried": 15}, {"distance_Å": 0.5, "screening": 0.0943, "electrons": "19 σ, 18 π, 4 δ", "spin": 3, "S²": 3.77, "highest_filled_level_eV": -3.5, "dipole_D": 0.26, "next_configuration_eV": 0.84, "starts_tried": 15}, {"distance_Å": 0.6, "screening": 0.0665, "electrons": "19 σ, 18 π, 4 δ", "spin": 3, "S²": 3.76, "highest_filled_level_eV": -3.31, "dipole_D": 0.75, "next_configuration_eV": 0.63, "starts_tried": 15}, {"distance_Å": 0.7, "screening": 0.0482, "electrons": "19 σ, 18 π, 4 δ", "spin": 3, "S²": 3.76, "highest_filled_level_eV": -3.12, "dipole_D": 1.28, "spin_in_other_methods": {"LDA": 1, "ωB97M-V": 1, "MP2": 1, "CCSD(T)": 1}, "next_configuration_eV": 0.37, "starts_tried": 18}, {"distance_Å": 0.8, "screening": 0.036, "electrons": "19 σ, 18 π, 4 δ", "spin": 3, "S²": 3.75, "highest_filled_level_eV": -2.97, "dipole_D": 1.72, "spin_in_other_methods": {"LDA": 1, "PBE0": 1, "ωB97M-V": 1, "Hartree–Fock": 1, "MP2": 1, "CCSD(T)": 1}, "next_configuration_eV": 0.16, "starts_tried": 18}, {"distance_Å": 0.9, "screening": 0.0273, "electrons": "19 σ, 18 π, 4 δ", "spin": 3, "S²": 3.75, "highest_filled_level_eV": -2.88, "dipole_D": 1.97, "spin_in_other_methods": {"LDA": 1, "PBE0": 1, "ωB97M-V": 1, "Hartree–Fock": 1, "MP2": 1, "CCSD(T)": 1}, "next_configuration_eV": 0.03, "starts_tried": 18}, {"distance_Å": 1.0, "screening": 0.0207, "electrons": "20 σ, 17 π, 4 δ", "spin": 1, "S²": 0.9, "highest_filled_level_eV": -3.93, "dipole_D": 2.01, "next_configuration_eV": 0.04, "starts_tried": 19}, {"distance_Å": 1.1, "screening": 0.0156, "electrons": "20 σ, 17 π, 4 δ", "spin": 1, "S²": 0.96, "highest_filled_level_eV": -3.79, "dipole_D": 1.56, "next_configuration_eV": 0.1, "starts_tried": 19}, {"distance_Å": 1.2, "screening": 0.0116, "electrons": "20 σ, 17 π, 4 δ", "spin": 1, "S²": 1.02, "highest_filled_level_eV": -3.65, "dipole_D": 1.06, "next_configuration_eV": 0.15, "starts_tried": 19}, {"distance_Å": 1.3, "screening": 0.00847, "electrons": "20 σ, 17 π, 4 δ", "spin": 1, "S²": 1.08, "highest_filled_level_eV": -3.53, "dipole_D": 0.58, "next_configuration_eV": 0.19, "starts_tried": 19}, {"distance_Å": 1.4, "screening": 0.00612, "electrons": "20 σ, 17 π, 4 δ", "spin": 1, "S²": 1.13, "highest_filled_level_eV": -3.44, "dipole_D": 0.16, "next_configuration_eV": 0.23, "starts_tried": 19}, {"distance_Å": 1.5, "screening": 0.0044, "electrons": "20 σ, 17 π, 4 δ", "spin": 1, "S²": 1.16, "highest_filled_level_eV": -3.37, "dipole_D": -0.22, "next_configuration_eV": 0.27, "starts_tried": 19}, {"distance_Å": 1.6, "screening": 0.00316, "electrons": "20 σ, 17 π, 4 δ", "spin": 1, "S²": 1.19, "highest_filled_level_eV": -3.31, "dipole_D": -0.54, "next_configuration_eV": 0.29, "starts_tried": 19}, {"distance_Å": 1.8, "screening": 0.00169, "electrons": "20 σ, 17 π, 4 δ", "spin": 1, "S²": 1.24, "highest_filled_level_eV": -3.24, "dipole_D": -1.01, "next_configuration_eV": 0.35, "starts_tried": 19}, {"distance_Å": 2.0, "screening": 0.00102, "electrons": "20 σ, 17 π, 4 δ", "spin": 1, "S²": 1.25, "highest_filled_level_eV": -3.2, "dipole_D": -1.27, "next_configuration_eV": 0.37, "starts_tried": 20}, {"distance_Å": 2.2, "screening": 0.000719, "electrons": "20 σ, 17 π, 4 δ", "spin": 1, "S²": 1.25, "highest_filled_level_eV": -3.18, "dipole_D": -1.35, "next_configuration_eV": 0.3, "starts_tried": 20}, {"distance_Å": 2.4, "screening": 0.000562, "electrons": "20 σ, 17 π, 4 δ", "spin": 1, "S²": 1.25, "highest_filled_level_eV": -3.17, "dipole_D": -1.28, "next_configuration_eV": 0.24, "starts_tried": 20}, {"distance_Å": 2.6, "screening": 0.000454, "electrons": "20 σ, 17 π, 4 δ", "spin": 1, "S²": 1.24, "highest_filled_level_eV": -3.17, "dipole_D": -1.13, "next_configuration_eV": 0.19, "starts_tried": 18}, {"distance_Å": 2.8, "screening": 0.000365, "electrons": "20 σ, 17 π, 4 δ", "spin": 1, "S²": 1.23, "highest_filled_level_eV": -3.16, "dipole_D": -0.95, "next_configuration_eV": 0.15, "starts_tried": 18}, {"distance_Å": 3.0, "screening": 0.000287, "electrons": "20 σ, 17 π, 4 δ", "spin": 1, "S²": 1.22, "highest_filled_level_eV": -3.17, "dipole_D": -0.76, "next_configuration_eV": 0.11, "starts_tried": 19}, {"distance_Å": 3.25, "screening": 0.000207, "electrons": "20 σ, 17 π, 4 δ", "spin": 1, "S²": 1.21, "highest_filled_level_eV": -3.17, "dipole_D": -0.56, "next_configuration_eV": 0.06, "starts_tried": 19}, {"distance_Å": 3.5, "screening": 0.000145, "electrons": "20 σ, 17 π, 4 δ", "spin": 1, "S²": 1.2, "highest_filled_level_eV": -3.18, "dipole_D": -0.4, "next_configuration_eV": 0.04, "starts_tried": 19}]}, "convergence_with_the_basis": [{"distance_Å": 0.15, "r²SCAN_eV": {"double_zeta": 2755.2, "triple_zeta": 2751.1, "quadruple_zeta": 2750.3}, "triple_over_quadruple_in_%": 0.0}, {"distance_Å": 0.45, "r²SCAN_eV": {"double_zeta": 282.0, "triple_zeta": 281.3, "quadruple_zeta": 280.9}, "triple_over_quadruple_in_%": 0.1}, {"distance_Å": 0.9, "r²SCAN_eV": {"double_zeta": 34.35, "triple_zeta": 34.06, "quadruple_zeta": 34.02}, "triple_over_quadruple_in_%": 0.1}, {"distance_Å": 1.5, "r²SCAN_eV": {"double_zeta": 3.299, "triple_zeta": 3.292, "quadruple_zeta": 3.289}, "triple_over_quadruple_in_%": 0.1}], "against_VASP": {"about": "How close VASP's PAW files can come. These are other runs than those above: r²SCAN without spin and with Fermi smearing of 0.3 eV, for the pair and its atoms, so that both codes treat spin and occupations alike. The values are free energies. VASP had its PBE-made files, a cubic box of 11 Å and the stated cutoff. Its error is against PySCF with all electrons, and includes those of its frozen cores, its overlapping spheres, its cutoff and its box, and that of PySCF's basis. The box's reached 3.5% in tests with Cs, at 3 eV. VASP's error is given as a percentage only where the all-electron repulsion is over 3 eV. A null is a run that didn't converge or finish, as VASP's may not where its spheres overlap far.", "values": [{"distance_Å": 0.5, "all_electrons_eV": 212.6, "VASP_eV": {"He and Y_sv at 400 eV": 180.1, "He_GW and Y_sv_GW at 900 eV": 208.7}, "error_in_%": {"He and Y_sv at 400 eV": -15.3, "He_GW and Y_sv_GW at 900 eV": -1.8}}, {"distance_Å": 0.6, "all_electrons_eV": 125.2, "VASP_eV": {"He and Y_sv at 400 eV": 123.8, "He_GW and Y_sv_GW at 900 eV": 126.7}, "error_in_%": {"He and Y_sv at 400 eV": -1.1, "He_GW and Y_sv_GW at 900 eV": 1.3}}, {"distance_Å": 0.7, "all_electrons_eV": 77.77, "VASP_eV": {"He and Y_sv at 400 eV": 90.62, "He_GW and Y_sv_GW at 900 eV": 79.36}, "error_in_%": {"He and Y_sv at 400 eV": 16.5, "He_GW and Y_sv_GW at 900 eV": 2.0}}, {"distance_Å": 0.8, "all_electrons_eV": 50.71, "VASP_eV": {"He and Y_sv at 400 eV": 65.16, "He_GW and Y_sv_GW at 900 eV": 51.42}, "error_in_%": {"He and Y_sv at 400 eV": 28.5, "He_GW and Y_sv_GW at 900 eV": 1.4}}, {"distance_Å": 0.9, "all_electrons_eV": 34.17, "VASP_eV": {"He and Y_sv at 400 eV": 44.58, "He_GW and Y_sv_GW at 900 eV": 34.26}, "error_in_%": {"He and Y_sv at 400 eV": 30.5, "He_GW and Y_sv_GW at 900 eV": 0.3}}, {"distance_Å": 1.0, "all_electrons_eV": 23.37, "VASP_eV": {"He and Y_sv at 400 eV": 29.21, "He_GW and Y_sv_GW at 900 eV": 23.28}, "error_in_%": {"He and Y_sv at 400 eV": 25.0, "He_GW and Y_sv_GW at 900 eV": -0.4}}, {"distance_Å": 1.1, "all_electrons_eV": 16.01, "VASP_eV": {"He and Y_sv at 400 eV": 18.58, "He_GW and Y_sv_GW at 900 eV": 15.93}, "error_in_%": {"He and Y_sv at 400 eV": 16.0, "He_GW and Y_sv_GW at 900 eV": -0.5}}, {"distance_Å": 1.2, "all_electrons_eV": 10.92, "VASP_eV": {"He and Y_sv at 400 eV": 11.74, "He_GW and Y_sv_GW at 900 eV": 10.88}, "error_in_%": {"He and Y_sv at 400 eV": 7.5, "He_GW and Y_sv_GW at 900 eV": -0.4}}, {"distance_Å": 1.3, "all_electrons_eV": 7.401, "VASP_eV": {"He and Y_sv at 400 eV": 7.558, "He_GW and Y_sv_GW at 900 eV": 7.39}, "error_in_%": {"He and Y_sv at 400 eV": 2.1, "He_GW and Y_sv_GW at 900 eV": -0.1}}, {"distance_Å": 1.4, "all_electrons_eV": 4.997, "VASP_eV": {"He and Y_sv at 400 eV": 4.992, "He_GW and Y_sv_GW at 900 eV": 4.995}, "error_in_%": {"He and Y_sv at 400 eV": -0.1, "He_GW and Y_sv_GW at 900 eV": -0.1}}, {"distance_Å": 1.5, "all_electrons_eV": 3.379, "VASP_eV": {"He and Y_sv at 400 eV": 3.362, "He_GW and Y_sv_GW at 900 eV": 3.375}, "error_in_%": {"He and Y_sv at 400 eV": -0.5, "He_GW and Y_sv_GW at 900 eV": -0.1}}, {"distance_Å": 1.6, "all_electrons_eV": 2.305, "VASP_eV": {"He and Y_sv at 400 eV": 2.294, "He_GW and Y_sv_GW at 900 eV": 2.3}}]}, "run_times": ["a free atom's levels in PySCF, in r²SCAN and then Hartree–Fock, to choose its frozen core, 2 runs (1 atoms): 2 to 4 s each on 16 vCPUs (AMD EPYC).", "all-electron runs of a free atom in PySCF: a search of its configurations in r²SCAN, and then LDA, PBE0, ωB97M-V, Hartree–Fock, MP2 and CCSD(T), 2 runs (1 atoms): 6 to 431 s each on 16 vCPUs (AMD EPYC).", "all-electron runs of the pair at each distance in PySCF: a search of its configurations in r²SCAN, and then LDA, PBE0, ωB97M-V, Hartree–Fock, MP2 and CCSD(T) (2 atoms): 4,066 s on 16 vCPUs (AMD EPYC).", "a search of the pair's configurations, in all-electron Hartree–Fock in PySCF (2 atoms): 876 s on 16 vCPUs (Intel Xeon).", "all-electron runs of a free atom in PySCF, from each high-spin filling of its s and d orbitals: r²SCAN, LDA, PBE0, ωB97M-V, Hartree–Fock, MP2 and CCSD(T) (1 atoms): 219 s on 16 vCPUs (AMD EPYC).", "all-electron r²SCAN single points without spin in PySCF, of the pair and its atoms (2 atoms): 48 s on 16 vCPUs (AMD EPYC)."]}